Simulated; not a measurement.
{"formula": "Pt12CuIn3", "space_group": "P4/mmm", "property": "orbital make-up of the electronic states", "method": {"name": "r²SCAN, with Löwdin's projections of the states", "program": "our DFT code", "known_error": "In our tests on 61 crystals, our DFT code and VASP agreed within 0.05 eV on a centre and 1 point on a share nine times in ten, but another choice of orbitals often changes a share by 10 to 60% of itself, and typically moves a centre by 0.1 eV, or by 0.3 for an early metal's d and 0.7 for a metal's p."}, "notes": ["Our DFT code projects the states on free atoms' orbitals, made orthogonal by Löwdin's method, and our own script averages over energy, so counts and shares are approximate.", "A shell's centre is the mean energy of the middle 80% of its filled states, over all its element's atoms, and its marks are the means around their 10% and 90% points. Its count includes its share of the bonds, so a formally empty shell has one too.", "Energies are from the Fermi level, and states are counted down to −12 eV, or −17 for In 5s and In 5p. A shell may have gaps between its marks, so its centre is a mean and needn't be a level. Weight in a distant band can pull a mark far out, and the centre too.", "Densities of states are of both spins, and are converged to about 5%, except beside narrow peaks and in dips. Those at the Fermi level are averaged over about 0.1 eV, so beside a steep edge they take in its tail.", "The rest of the states lies in shells that aren't named, such as most elements' outer s, or in no orbital, as between the atoms. Most metals' empty p shells aren't projected on, so their neighbours' counts and shares take in part of that weight.", "These states are calculated without spin–orbit coupling, which would split In 5p and Pt 5d."], "structure": {"cell": {"a": 3.988, "c": 15.845}, "sites": [["Pt", "1a", 0, 0, 0], ["Pt", "1b", 0, 0, 0.5], ["Pt", "2g", 0, 0, 0.245], ["Pt", "4i", 0, 0.5, 0.117], ["Pt", "4i", 0, 0.5, 0.3722], ["Cu", "1c", 0.5, 0.5, 0], ["In", "1d", 0.5, 0.5, 0.5], ["In", "2h", 0.5, 0.5, 0.2443]], "relaxed_in": "r²SCAN", "starting_structure": "a calculated one from the Alexandria database"}, "values": {"filled_shells": {"Pt 5d": {"electrons_per_atom": 9.0, "centre_eV": -3.21, "lower_mark_eV": -5.6, "upper_mark_eV": -0.9}, "Cu 3d": {"electrons_per_atom": 9.7, "centre_eV": -2.21, "lower_mark_eV": -4.0, "upper_mark_eV": -0.9}, "In 5s": {"electrons_per_atom": 1.1, "centre_eV": -6.61, "lower_mark_eV": -9.2, "upper_mark_eV": -0.7}, "In 5p": {"electrons_per_atom": 2.1, "centre_eV": -4.77, "lower_mark_eV": -7.7, "upper_mark_eV": -1.6}}, "states_at_the_fermi_level_per_eV_per_atom": 0.96, "mean_states_per_eV_per_atom_in_ranges_from_the_fermi_level": {"−1.5 to 0 eV": 1.07, "−0.3 to 0 eV": 0.86, "0 to 0.3 eV": 0.75, "0 to 1.5 eV": 0.3}, "shares_at_the_fermi_level_percent": {"Pt 5d": 78, "In 5s": 4, "Cu 3d": 4, "In 5p": 2, "the rest": 12}, "states_at_the_fermi_level_per_eV_per_atom_of_its_element": {"Pt 5d": 1.0, "Cu 3d": 0.58, "In 5s": 0.21, "In 5p": 0.12}}, "ground_state": {"method": "r²SCAN", "program": "our DFT code", "energy_above_hull_meV_per_atom": 18, "magnetic_order": "none"}, "notes_on_the_results": {"notes": ["Within 1.5 eV of the Fermi level the density of states, per eV and atom and averaged over about 0.1 eV, is highest (1.52) at the lower end of that range. Within 1.5 eV of the Fermi level it is lowest (0.080) at +1.10 eV."]}, "run_times": {"this_property": ["Our DFT code, r²SCAN single point with density of states (16 atoms, 243 k-points, 1,445-point k-mesh for the density of states): 44 s on 16 vCPUs (Intel Xeon)."]}}